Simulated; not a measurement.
{"series": "A metal's adatom takes a ligand from the terrace and desorbs (the metal and its face: Ir on Ir(111); the element that it takes: F; the atoms of that element that it already has: 5; its other ligands, which are O atoms: 0)", "what_changes": "the atoms of that element on the cell's terrace", "about": "These values are gathered from the members' own records, and the series may have further members that aren't given here. A pair of members is compared in the methods that have both. The methods disagree on it if two put it in opposite orders, each by more than any stated margin, and it's otherwise too close to tell if one is within that margin. Signs are counted likewise. A percentage is null where the mean size is within the margin. Agreement between methods doesn't show that they're right.", "quantities": [{"quantity": "the reaction energy of the ligand's uptake, to the lowest adsorbed product found, in eV", "methods_and_checks": ["Plane-wave PAW DFT on slabs in the DFT code, with no zero-point terms. A learned potential proposed the structures, r²SCAN+rVV10 converged them, and any other method is a single point on those. This sort of step hasn't been checked against measurements. In a related check of 14 measured bonds of H, O, Cl and I atoms to metals, r²SCAN+rVV10 overbound by a mean 12% (28% in the four with a halogen), where RPBE erred by 5%. RPBE has no dispersion term, so can put a state that dispersion binds, as it does a large adsorbed molecule, far too high. The methods' agreement is therefore also counted without it."], "members": [{"member": "1", "note": "Its own record lists a doubt. In its adsorbed product the adatom has lifted clear of the terrace, so that product isn't like one in which it stays.", "r²SCAN+rVV10": 0.69, "rev-vdW-DF2": 0.56, "RPBE": 0.03}, {"member": "4", "note": "Its own record lists a doubt. It counts from a form of the surface 0.25 eV below the prepared one. In its adsorbed product the adatom has lifted clear of the terrace, so that product isn't like one in which it stays.", "r²SCAN+rVV10": 0.65, "rev-vdW-DF2": 0.53, "RPBE": -0.04}, {"member": "9", "note": "Its own record lists a doubt. In its adsorbed product the adatom has lifted clear of the terrace, so that product isn't like one in which it stays.", "r²SCAN+rVV10": 0.43, "rev-vdW-DF2": 0.35, "RPBE": -0.21}], "agreement": {"margin": 0.03, "all methods but RPBE": {"on_each_member's_sign": {"agree": 3, "disagree": 0}, "on_each_pair's_order": {"agree": 2, "disagree": 0, "too_close_to_tell": 1}}, "all methods": {"on_each_member's_sign": {"agree": 0, "disagree": 2, "too_close_to_tell": 1}, "on_each_pair's_order": {"agree": 2, "disagree": 0, "too_close_to_tell": 1}}, "rev-vdW-DF2 against r²SCAN+rVV10": {"on_each_member's_sign": {"agree": 3, "disagree": 0}, "on_each_pair's_order": {"agree": 2, "disagree": 0, "too_close_to_tell": 1}, "mean_difference": -0.11, "mean_absolute_difference_as_percent_of_the_mean_size": 18.6, "mean_absolute_difference_in_changes_between_members_as_percent_of_their_mean_size": 19.2}, "RPBE against r²SCAN+rVV10": {"on_each_member's_sign": {"agree": 0, "disagree": 2, "too_close_to_tell": 1}, "on_each_pair's_order": {"agree": 3, "disagree": 0}, "mean_difference": -0.663, "mean_absolute_difference_as_percent_of_the_mean_size": 112.4, "mean_absolute_difference_in_changes_between_members_as_percent_of_their_mean_size": 19.2}}}, {"quantity": "the desorption energy of the lowest adsorbed product found, in eV", "methods_and_checks": ["Plane-wave PAW DFT on slabs in the DFT code, with no zero-point terms. A learned potential proposed the structures, r²SCAN+rVV10 converged them, and any other method is a single point on those. This sort of step hasn't been checked against measurements. In a related check of 14 measured bonds of H, O, Cl and I atoms to metals, r²SCAN+rVV10 overbound by a mean 12% (28% in the four with a halogen), where RPBE erred by 5%. RPBE has no dispersion term, so can put a state that dispersion binds, as it does a large adsorbed molecule, far too high. The methods' agreement is therefore also counted without it."], "members": [{"member": "1", "note": "Its own record lists a doubt. In its adsorbed product the adatom has lifted clear of the terrace, so that product isn't like one in which it stays.", "r²SCAN+rVV10": 2.72, "rev-vdW-DF2": 2.18, "RPBE": 1.03}, {"member": "4", "note": "Its own record lists a doubt. In its adsorbed product the adatom has lifted clear of the terrace, so that product isn't like one in which it stays.", "r²SCAN+rVV10": 2.69, "rev-vdW-DF2": 2.08, "RPBE": 0.74}, {"member": "9", "note": "Its own record lists a doubt. In its adsorbed product the adatom has lifted clear of the terrace, so that product isn't like one in which it stays.", "r²SCAN+rVV10": 2.52, "rev-vdW-DF2": 1.83, "RPBE": 0.28}], "agreement": {"margin": 0.03, "all methods but RPBE": {"on_each_member's_sign": {"agree": 3, "disagree": 0}, "on_each_pair's_order": {"agree": 2, "disagree": 0, "too_close_to_tell": 1}}, "all methods": {"on_each_member's_sign": {"agree": 3, "disagree": 0}, "on_each_pair's_order": {"agree": 2, "disagree": 0, "too_close_to_tell": 1}}, "rev-vdW-DF2 against r²SCAN+rVV10": {"on_each_member's_sign": {"agree": 3, "disagree": 0}, "on_each_pair's_order": {"agree": 2, "disagree": 0, "too_close_to_tell": 1}, "mean_difference": -0.613, "mean_absolute_difference_as_percent_of_the_mean_size": 23.2, "mean_absolute_difference_in_changes_between_members_as_percent_of_their_mean_size": 75.0}, "RPBE against r²SCAN+rVV10": {"on_each_member's_sign": {"agree": 3, "disagree": 0}, "on_each_pair's_order": {"agree": 2, "disagree": 0, "too_close_to_tell": 1}, "mean_difference": -1.96, "mean_absolute_difference_as_percent_of_the_mean_size": 74.1, "mean_absolute_difference_in_changes_between_members_as_percent_of_their_mean_size": 275.0}}}, {"quantity": "the reaction energy, to the product in the gas, in eV", "methods_and_checks": ["Plane-wave PAW DFT on slabs in the DFT code, with no zero-point terms. A learned potential proposed the structures, r²SCAN+rVV10 converged them, and any other method is a single point on those. This sort of step hasn't been checked against measurements. In a related check of 14 measured bonds of H, O, Cl and I atoms to metals, r²SCAN+rVV10 overbound by a mean 12% (28% in the four with a halogen), where RPBE erred by 5%. RPBE has no dispersion term, so can put a state that dispersion binds, as it does a large adsorbed molecule, far too high. The methods' agreement is therefore also counted without it."], "members": [{"member": "1", "note": "Its own record lists a doubt. In its adsorbed product the adatom has lifted clear of the terrace, so that product isn't like one in which it stays.", "r²SCAN+rVV10": 3.41, "rev-vdW-DF2": 2.74, "RPBE": 1.06}, {"member": "4", "note": "Its own record lists a doubt. It counts from a form of the surface 0.25 eV below the prepared one. In its adsorbed product the adatom has lifted clear of the terrace, so that product isn't like one in which it stays.", "r²SCAN+rVV10": 3.34, "rev-vdW-DF2": 2.61, "RPBE": 0.7}, {"member": "9", "note": "Its own record lists a doubt. In its adsorbed product the adatom has lifted clear of the terrace, so that product isn't like one in which it stays.", "r²SCAN+rVV10": 2.95, "rev-vdW-DF2": 2.18, "RPBE": 0.07}], "agreement": {"margin": 0.03, "all methods but RPBE": {"on_each_member's_sign": {"agree": 3, "disagree": 0}, "on_each_pair's_order": {"agree": 3, "disagree": 0}}, "all methods": {"on_each_member's_sign": {"agree": 3, "disagree": 0}, "on_each_pair's_order": {"agree": 3, "disagree": 0}}, "rev-vdW-DF2 against r²SCAN+rVV10": {"on_each_member's_sign": {"agree": 3, "disagree": 0}, "on_each_pair's_order": {"agree": 3, "disagree": 0}, "mean_difference": -0.723, "mean_absolute_difference_as_percent_of_the_mean_size": 22.4, "mean_absolute_difference_in_changes_between_members_as_percent_of_their_mean_size": 21.7}, "RPBE against r²SCAN+rVV10": {"on_each_member's_sign": {"agree": 3, "disagree": 0}, "on_each_pair's_order": {"agree": 3, "disagree": 0}, "mean_difference": -2.62, "mean_absolute_difference_as_percent_of_the_mean_size": 81.1, "mean_absolute_difference_in_changes_between_members_as_percent_of_their_mean_size": 115.2}}}]}